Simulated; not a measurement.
{"formula": "Cu2BeSiSe4", "space_group": "I-42m", "property": "point defect", "of": {"defect": "Be vacancy"}, "method": {"name": "HSE06 supercell at one k-point, with the atoms held where r²SCAN left them after a search in PBEsol, and corrected for its size", "program": "VASP 6.6.1, with our DFT code for the band gap and the permittivities, and pydefect 0.10.1 for the correction"}, "notes": ["Charges from +2 to −2 were calculated, in a supercell of 48 atoms whose images lie 10.1 Å apart. There, at one mean-value k-point, away from Γ, VASP relaxed nine defect structures with PBEsol, and then, with r²SCAN, the best at each charge that the defect held. A relaxation stops, often at its first step in the second functional, once it is predicted to gain under 4 meV more in the first or 8 meV in the second, and that gain is counted. One that runs out of steps may have up to 50 meV left. The size correction (after Kumagai and Oba) uses a static permittivity of 9.5 to 10.0 by axis.", "At a charge of 0 or above, the vacancy's holes can bond the anions around it in many ways. So further starting structures brought those anions together, or moved one towards the empty site. The most promising new structures, if any, were also relaxed in r²SCAN, and count where it finds them clearly lower. A still lower one isn't ruled out.", "The remaining notes are on the crystal's structure and ground state.", "Another structure of this formula, one from our own calculations in space group I-4, lies 34 meV per atom below the crystal.", "r²SCAN puts Cu's and Ag's filled d levels too high, so such a compound's gap is typically 0.6 to 1.1 eV too narrow, and can close."], "caution": "Some of these results are doubtful; see the notes after them.", "structure": {"cell": {"a": 5.312, "c": 11.176}, "sites": [["Cu", "4d", 0, 0.5, 0.25], ["Be", "2a", 0, 0, 0], ["Si", "2b", 0, 0, 0.5], ["Se", "8i", 0.247, 0.247, 0.1187]], "relaxed_in": "r²SCAN", "starting_structure": "a calculated one, made by putting other elements into a structure from the Materials Project or the Crystallography Open Database and relaxing it with the learned potential PET-OMat"}, "values": {"host_band_gap_eV": 1.7, "stable_charges": [0, -1, -2], "further_charges_may_be_stable": true, "transition_levels": [{"charges": "0/-1", "above_valence_band_eV": null, "below_conduction_band_eV": null}, {"charges": "-1/-2", "above_valence_band_eV": null, "below_conduction_band_eV": null}]}, "ground_state": {"method": "r²SCAN", "program": "our DFT code", "energy_above_hull_meV_per_atom": 37, "magnetic_order": "none"}, "notes_on_the_results": {"notes": ["VASP then ran HSE06 on two of the defect's structures and on the perfect cell, with the atoms held. Those are the states that were stable in r²SCAN or might become so, and the hybrid hasn't tested any other charge. The valence-band top is the perfect cell's highest level, moved by r²SCAN's step from its k-point to the true top, and the gap of 1.7 eV is HSE06's by our DFT code.", "A carrier is widely spread in the hybrid. In so small a cell its exchange with itself and the size correction then make its level too deep, so that isn't settled. In our tests such acceptors came out 0.15 to 0.35 eV deeper than measured.", "As the Fermi level rises through the gap, the defect's charge goes from 0 to −1, then −2. (0/−1) isn't settled: at a charge of 0, a further hole may well be held like the one before it, but this method can't show by how much. (−1/−2) isn't settled, and came out 0.55 eV above the valence-band top and 1.15 eV below the conduction-band bottom. It isn't known whether the defect can turn positive.", "Counting from the valence-band top, the study from r²SCAN's energies, in the same gap, has (0/−1) not settled; (−1/−2) not settled. Not all of that study's levels are settled.", "At a charge of −2, its 4 nearest Se (at first 2.28 Å away) move about 0.05 Å outwards. At a charge of −1, with one unpaired electron, its 4 nearest Se (at first 2.28 Å away) move by under 0.05 Å on average.", "At a charge of −1 a carrier has a wide orbital, which in so small a cell gains up to 0.14 eV too much by exchange with itself, so it may be bound that much less.", "The study in r²SCAN has these doubts, which the hybrid hasn't tested. With the Fermi level at the conduction-band bottom, Cu on Be's site and a distant vacancy of Cu together cost 0.6 eV less, so there this vacancy may turn into such a pair."], "on_the_method": {"known_error": "This sort of defect wasn't checked systematically, but donors' levels deeper than 0.1 eV were 0.3 eV from measured ones on average, and anion vacancies' 0.5 eV."}}, "run_times": {"this_property": ["Our DFT code, r²SCAN single point (8 atoms, 75 k-points): 9 s on 4 vCPUs (AMD EPYC).", "Our DFT code, HSE06 single point with band energies (8 atoms, 5×5×5 k-mesh, bands at 5 k-points): 1.8 min on 16 vCPUs (AMD EPYC).", "Our DFT code, r²SCAN single point with band energies (8 atoms, 147 k-points, bands at 4 k-points): 9 s on 4 vCPUs (AMD EPYC).", "Our DFT code, r²SCAN DFPT Γ-point phonons, permittivity and Born charges with their ground state (8 atoms, 147 k-points, 9×9×9 k-mesh for the density and further k-points of its own for the field's response): 55 s on 16 vCPUs (AMD EPYC).", "pydefect, finite-size charge corrections, 7 runs: 2 s each on 4 vCPUs, summing to 14 s.", "Its runs, timed or not, include those on the perfect crystal, and the semilocal search for the defect's structures."]}}